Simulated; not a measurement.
{"formula": "EuAsO2Cl", "space_group": "P2_1/m", "property": "magnetic ordering temperature, exchange couplings and magnons", "method": {"name": "r²SCAN+U (U = 5.4 eV on Eu) linear response, with a classical Monte Carlo", "program": "The DFT code and UppASD 6.0.2", "known_error": "It gave 0.5 to 2.9 times the measured one, and came within a quarter for none."}, "notes": ["These values belong to the calculated collinear order, which may well not be the real one, and another order would have others.", "The spins are turned slightly, with all the electrons free to relax, and the energy is mapped on E = −Σ J e·e over pairs of unit vectors, so a positive J favours parallel spins.", "The Curie–Weiss temperature is much rougher than an ordering temperature, and can have the wrong sign where couplings compete.", "A coupling's neighbours are the number of such pairs that an atom of its first site has, on average.", "With the same couplings, quantum spins S would have mean-field and Curie–Weiss temperatures (S + 1)/S times as large as these classical ones.", "The model leaves out the spins' dipolar energy, which matters where they order at a few kelvin.", "With a U the couplings and magnons may still be too strong. Classical spins order too low, which can hide that in the temperature.", "The remaining notes are on the crystal's structure and ground state.", "r²SCAN can make the volume of a compound of divalent Eu 5% too small.", "r²SCAN puts europium's filled 4f states too high, so the real gap may be much wider than r²SCAN's.", "r²SCAN can choose the wrong magnetic order, or give one to a crystal that really has none."], "caution": "The crystal's structure or ground state is in some doubt; see the notes after the results.", "structure": {"cell": {"a": 6.837, "b": 4.14, "c": 7.169, "beta": 103.56}, "sites": [["Eu", "2e", 0.201, 0.25, 0.4241], ["As", "2e", 0.1324, 0.25, 0.9159], ["O", "2e", 0.9476, 0.25, 0.0654], ["O", "2e", 0.9912, 0.25, 0.6775], ["Cl", "2e", 0.5806, 0.25, 0.3151]], "relaxed_in": "r²SCAN", "starting_structure": "a calculated one from the Open Quantum Materials Database"}, "values": {"curie_temperature_K": 3.9, "mean_field_temperature_K": 6.6, "curie_weiss_temperature_K": 6.6, "model_keeps_the_order": true, "magnon_bandwidth_meV": 0.78, "spin_wave_stiffness_meV_Å2": 1.3, "exchange_stiffness_pJ_per_m": 0.04, "mean_spins_with_what_they_induce_μB": {"Eu": 7.0}, "chief_couplings": [{"pair": "Eu–Eu", "distance_Å": 3.8, "neighbours": 2, "J_meV": 0.57}, {"pair": "Eu–Eu", "distance_Å": 4.14, "neighbours": 2, "J_meV": 0.11}, {"pair": "Eu–Eu", "distance_Å": 4.48, "neighbours": 2, "J_meV": 0.05}, {"pair": "Eu–Eu", "distance_Å": 6.4, "neighbours": 2, "J_meV": 0.06}, {"pair": "Eu–Eu", "distance_Å": 6.84, "neighbours": 2, "J_meV": 0.04}]}, "ground_state": {"method": "r²SCAN", "program": "dft", "energy_above_hull_meV_per_atom": 104, "magnetic_order": "ferromagnetic", "kind_of_order_is_decided_in_this_method": false}, "notes_on_the_results": {"notes": ["Europium's couplings are weak, so they can be sensitive to the PAW data, to the U, and to the orbitals on which that acts, which here are orthogonalised pseudo-atomic ones.", "In this calculation it is an insulator.", "All of one atom's couplings add up to: Eu +1.71 meV. The model fades them out between 7 and 14 Å, and each sum is of the faded ones, though the chief couplings are given whole.", "In the model this order is stable against every small turn, so no spiral, canting or other order lies lower.", "The magnons are from linear spin-wave theory without anisotropy. Their stiffness is the geometric mean of three principal values that run from 0.96 to 1.5 meV Å².", "The response is on a k-mesh of 96 points, with a smearing of 0.05 eV.", "The remaining notes are on the crystal's structure and ground state.", "The magnetic order is undecided, since the lowest states are too close to rank with confidence."]}, "run_times": {"this_property": ["r²SCAN+U single point (10 atoms, 72 k-points, spin-polarised, light settings): 24 s on 4 vCPUs (Intel Xeon).", "r²SCAN+U single point with exchange couplings (10 atoms, 96 k-points, spin-polarised): 5.1 min on 4 vCPUs (Intel Xeon).", "UppASD, classical Heisenberg Monte Carlo temperature scan with the model's ground state and spin waves (2 spins and 106 couplings per cell, supercells of some thousands of spins): 1.8 min on 2 vCPUs (AMD EPYC).", "Together these used 26 vCPU-minutes."]}}